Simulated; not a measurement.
{"formula": "Cs8I3Br5", "space_group": "R-3m", "property": "band gap", "method": {"name": "HSE06, without phonons or spin–orbit coupling, but for the values that name the coupling", "program": "dft"}, "notes": ["The change that spin–orbit coupling makes to the gap is from HSE06 made self-consistent with it."], "structure": {"cell": {"a": 10.455, "c": 25.61}, "sites": [["Cs", "6c", 0, 0, 0.2562], ["Cs", "18h", 0.1627, 0.8373, 0.5873], ["I", "9d", 0.5, 0, 0.5], ["Br", "3a", 0, 0, 0], ["Br", "3b", 0, 0, 0.5], ["Br", "9e", 0.5, 0, 0]], "relaxed_in": "r²SCAN+rVV10", "starting_structure": "a calculated one from the Alexandria database"}, "values": {"band_gap_eV": 5.06, "gap_type": "direct", "valence_top_at": "Γ", "conduction_bottom_at": "Γ", "least_direct_gap_eV": 5.06, "band_gap_with_spin_orbit_eV": 4.76, "least_direct_gap_with_spin_orbit_eV": 4.76}, "ground_state": {"method": "r²SCAN+rVV10", "program": "dft", "energy_above_hull_meV_per_atom": 47, "band_gap_eV": 4.48, "band_gap_with_spin_orbit_eV": 4.2, "magnetic_order": "none"}, "notes_on_the_results": {"on_the_method": {"known_error": "In our tests on ten ionic halides to which it gave 4 to 6 eV, HSE06 was 1.1 to 2.6 eV narrower than the measured band gap."}}, "run_times": {"this_property": ["HSE06 single point with band energies (16 atoms, 9 k-points, bands at 3 k-points): 21 s on 16 vCPUs (Intel Xeon).", "HSE06 single point (16 atoms, 9 k-points): 18 s on 16 vCPUs (Intel Xeon).", "HSE06+SOC single point (16 atoms, 9 k-points): 52 s on 32 vCPUs (Intel Xeon).", "Together these used 38 vCPU-minutes."]}}